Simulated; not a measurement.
{"formula": "ScAg2Au", "space_group": "Pmmn", "property": "electric field gradients and quadrupole couplings", "method": {"name": "r²SCAN", "program": "dft", "known_error": "These runs use's own PAW data, which differ from the ground state's."}, "notes": ["The gradients are for atoms at rest. Vzz is the tensor's principal value of largest size. A coupling is the size of eQVzz/h, for the isotope's tabulated quadrupole moment Q (Stone, IAEA, INDC(NDS)-0833, 2021).", "Spin–orbit coupling is left out, which can move the gradients at and beside Au. In our tests it moved some heavy elements' by next to nothing, and Bi's in Bi₂Se₃ by over half."], "caution": "Some of these results are doubtful; see the notes after them.", "values": {"sites": {"Sc": {"Vzz_1e21_V_per_m2": 1.06, "asymmetry": 0.74, "isotope": "45Sc", "quadrupole_coupling_size_MHz": 5.64, "highest_NQR_line_MHz": 1.14}, "Ag": {"Vzz_1e21_V_per_m2": 0.82, "asymmetry": 0.17}, "Au": {"Vzz_1e21_V_per_m2": -13.9, "asymmetry": 0.28, "Vzz_axis": "along c", "isotope": "197Au", "quadrupole_coupling_size_MHz": 183, "highest_NQR_line_MHz": 92.9}}}, "structure": {"origin_choice": 2, "cell": {"a": 4.861, "b": 5.766, "c": 5.139}, "sites": [["Sc", "2a", 0.25, 0.25, 0.1352], ["Ag", "4e", 0.25, 0.5024, 0.6454], ["Au", "2b", 0.25, 0.75, 0.1479]], "relaxed_in": "r²SCAN", "starting_structure": "a calculated one from the Open Quantum Materials Database"}, "ground_state": {"method": "r²SCAN", "program": "dft", "energy_above_hull_meV_per_atom": 44, "magnetic_order": "none"}, "notes_on_the_results": {"notes": ["By Löwdin's projections in the DFT code, Au's d orbitals hold 9.66 electrons, and dxy + dx²−y² − (dxz + dyz)/2 − dz² is −0.02, with z along the axis of Vzz. These counts move charge from anions to cations, so they compare only between sites with like neighbours, and to about 0.03 electron. A positive imbalance makes Vzz more positive, but uneven p orbitals, which aren't counted, often outweigh it.", "The gradient at Au is less sure than the known error says. Those of linear gold(I) were 11 to 38% too small, and those of square-planar gold(III) up to 1.9 mm/s off, most of all where the measured one is near zero.", "At Sc and Ag, a coarser mesh of k-points may change the gradient by up to a quarter, or by 0.04 × 10²¹ V/m² where it is small."]}, "run_times": {"this_property": ["r²SCAN single point with electric field gradients (8 atoms, 2,640 k-points): 2.1 min on 4 vCPUs (Intel Xeon).", "r²SCAN single point with electric field gradients on a coarser k-mesh as a check (8 atoms, 1,296 k-points): 52 s on 4 vCPUs (Intel Xeon).", "r²SCAN single point (8 atoms, 588 k-points): 40 s on 4 vCPUs (AMD EPYC).", "Together these used 15 vCPU-minutes."]}}